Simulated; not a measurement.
{"formula": "CeSBr3", "space_group": "C2/m", "property": "orbital make-up of the electronic states", "method": {"name": "r²SCAN+U (U = 1 eV on Ce), with Löwdin's projections of the states", "program": "dft", "known_error": "We haven't tested it with a U on an f shell, and without a U another choice of orbitals often changes a share by 10 to 60% of itself, and typically moves a centre by 0.1 eV, or by 0.3 for an early metal's d and 0.7 for a metal's p."}, "notes": ["The DFT code projects the states on free atoms' orbitals, made orthogonal by Löwdin's method, and our own script averages over energy, so counts and shares are approximate.", "A shell's centre is the mean energy of the middle 80% of its filled states, over all its element's atoms, and its marks are the means around their 10% and 90% points. Its count includes its share of the bonds, so a formally empty shell has one too.", "Energies are from the Fermi level, and states are counted down to −12 eV, or −17 for Ce 5d, S 3p and Br 4p. A shell may have gaps between its marks, so its centre is a mean and needn't be a level. Weight in a distant band can pull a mark far out, and the centre too.", "The U lowers the filled states of the shell that it acts on and raises the empty ones, so these figures depend on its size.", "Densities of states are of both spins, and are converged to about 5%, except beside narrow peaks and in dips. Those at the Fermi level are averaged over about 0.1 eV, so beside a steep edge they take in its tail.", "Most metals' empty p shells aren't projected on, so their neighbours' counts and shares take in part of that weight.", "The d shell of Ce is wide enough to take in part of the neighbours' states, so its weight in the filled states and at the Fermi level can be too high.", "These states are calculated without spin–orbit coupling, which would split Br 4p and Ce 4f.", "The remaining notes are on the crystal's structure and ground state.", "r²SCAN+U can choose the wrong magnetic order, or give one to a crystal that really has none."], "caution": "The crystal's structure or ground state is in some doubt; see the notes after the results.", "structure": {"cell": {"a": 11.255, "b": 9.029, "c": 7.348, "beta": 123.83}, "sites": [["Ce", "4i", 0.2314, 0, 0.0944], ["S", "4i", 0.452, 0, 0.5795], ["Br", "4i", 0.0528, 0, 0.2824], ["Br", "8j", 0.2105, 0.3099, 0.1835]], "relaxed_in": "r²SCAN+U (U = 1 eV on Ce)", "starting_structure": "a calculated one from the Alexandria database"}, "values": {"filled_shells": {"Ce 5d": {"electrons_per_atom": 1.9, "centre_eV": null, "lower_mark_eV": null, "upper_mark_eV": -1.1}, "Ce 4f": {"electrons_per_atom": 1.0, "centre_eV": -0.61, "lower_mark_eV": -2.0, "upper_mark_eV": 0.0}, "S 3p": {"electrons_per_atom": 4.1, "centre_eV": -3.15, "lower_mark_eV": null, "upper_mark_eV": -0.6}, "Br 4p": {"electrons_per_atom": 5.3, "centre_eV": -1.84, "lower_mark_eV": -3.1, "upper_mark_eV": -0.8}}, "states_at_the_fermi_level_per_eV_per_atom": 0.83, "mean_states_per_eV_per_atom_in_ranges_from_the_fermi_level": {"−1.5 to 0 eV": 1.16, "−0.3 to 0 eV": 0.36, "0 to 0.3 eV": 0.34, "0 to 1.5 eV": 0.53}, "shares_at_the_fermi_level_percent": {"Ce 4f": 83, "Br 4p": 9, "S 3p": 7, "Ce 5d": 1}, "states_at_the_fermi_level_per_eV_per_atom_of_its_element": {"Ce 5d": 0.021, "Ce 4f": 3.44, "S 3p": 0.31, "Br 4p": 0.13}}, "ground_state": {"method": "r²SCAN+U", "program": "dft", "energy_above_hull_meV_per_atom": 165, "magnetic_order": "ferromagnetic", "kind_of_order_is_decided_in_this_method": false}, "notes_on_the_results": {"notes": ["Part of Ce 5d lies far down, among the s bands, which pull its lower mark down to −13.1 eV, and can pull its centre too, which comes out at −3.51 eV, so neither is given as a value.", "Part of S 3p lies far down, among the s bands, which pull its lower mark down to −5.9 eV, so that isn't given as a value.", "Within 1.5 eV of the Fermi level the density of states, per eV and atom and averaged over about 0.1 eV, is highest (2.58) at +1.30 eV. It stays above half of that from +1.18 to +1.38 eV. Unaveraged, it is under 0.002, as in a gap or a very light band, from about +0.13 to +0.73 eV.", "The remaining notes are on the crystal's structure and ground state.", "The magnetic order is undecided, since the lowest states are too close to rank with confidence.", "The electrons with a U may settle in several states, and this is the lowest that a search found in this cell.", "The crystal comes out as a metal with its U, which suits insulators: a U favours moments, and an order of charges or orbitals that would open a gap can be missed."]}, "run_times": {"this_property": ["r²SCAN+U single point with density of states (10 atoms, 6×6×6 k-mesh, 1,100-point k-mesh for the density of states, spin-polarised): 3.0 min on 16 vCPUs (Intel Xeon)."]}}